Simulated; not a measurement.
{"formula": "La4SbTe2S", "space_group": "P2/m", "property": "orbital make-up of the electronic states", "method": {"name": "r²SCAN+rVV10, with Löwdin's projections of the states", "program": "our DFT code", "known_error": "In our tests on 61 crystals, our DFT code and VASP agreed within 0.05 eV on a centre and 1 point on a share nine times in ten, but another choice of orbitals often changes a share by 10 to 60% of itself, and typically moves a centre by 0.1 eV, or by 0.3 for an early metal's d and 0.7 for a metal's p."}, "notes": ["Our DFT code projects the states on free atoms' orbitals, made orthogonal by Löwdin's method, and our own script averages over energy, so counts and shares are approximate.", "A shell's centre is the mean energy of the middle 80% of its filled states, over all its element's atoms, and its marks are the means around their 10% and 90% points. Its count includes its share of the bonds, so a formally empty shell has one too.", "Energies are from the Fermi level, and states are counted down to −12 eV, or −17 for La 5d, Sb 5s, Sb 5p, Te 5s, Te 5p and S 3p. A shell may have gaps between its marks, so its centre is a mean and needn't be a level. Weight in a distant band can pull a mark far out, and the centre too.", "Densities of states are of both spins, and are converged to about 5%, except beside narrow peaks and in dips. Those at the Fermi level are averaged over about 0.1 eV, so beside a steep edge they take in its tail.", "The rest of the states lies in shells that aren't named, such as most elements' outer s, or in no orbital, as between the atoms. Most metals' empty p shells aren't projected on, so their neighbours' counts and shares take in part of that weight.", "The d shell of La is wide enough to take in part of the neighbours' states, so its weight in the filled states and at the Fermi level can be too high.", "The f shell of La is empty in the free atom, so its count is mixed in from other states, and its weight in the filled states and at the Fermi level depends much on the projection.", "These states are calculated without spin–orbit coupling, which would split Sb 5p and Te 5p."], "structure": {"cell": {"a": 7.737, "b": 4.446, "c": 7.848, "beta": 108.97}, "sites": [["La", "2m", 0.2741, 0, 0.7785], ["La", "2n", 0.2597, 0.5, 0.2318], ["Sb", "1a", 0, 0, 0], ["Te", "1f", 0, 0.5, 0.5], ["Te", "1g", 0.5, 0, 0.5], ["S", "1e", 0.5, 0.5, 0]], "relaxed_in": "r²SCAN+rVV10", "starting_structure": "a calculated one from the Alexandria database"}, "values": {"filled_shells": {"La 5d": {"electrons_per_atom": 2.1, "centre_eV": null, "lower_mark_eV": null, "upper_mark_eV": -0.3}, "La 4f": {"electrons_per_atom": 0.2, "centre_eV": -2.11, "lower_mark_eV": -4.5, "upper_mark_eV": -0.2}, "Sb 5s": {"electrons_per_atom": 1.4, "centre_eV": -9.37, "lower_mark_eV": -9.5, "upper_mark_eV": -9.0}, "Sb 5p": {"electrons_per_atom": 3.6, "centre_eV": -2.52, "lower_mark_eV": -3.6, "upper_mark_eV": -2.0}, "Te 5s": {"electrons_per_atom": 1.6, "centre_eV": -11.99, "lower_mark_eV": -12.2, "upper_mark_eV": -11.8}, "Te 5p": {"electrons_per_atom": 4.4, "centre_eV": -3.72, "lower_mark_eV": -4.6, "upper_mark_eV": -2.7}, "S 3p": {"electrons_per_atom": 4.5, "centre_eV": -4.63, "lower_mark_eV": -5.0, "upper_mark_eV": -3.8}}, "states_at_the_fermi_level_per_eV_per_atom": 0.49, "mean_states_per_eV_per_atom_in_ranges_from_the_fermi_level": {"−1.5 to 0 eV": 0.25, "−0.3 to 0 eV": 0.42, "0 to 0.3 eV": 0.5, "0 to 1.5 eV": 1.47}, "shares_at_the_fermi_level_percent": {"La 5d": 73, "La 4f": 15, "Te 5p": 4, "Sb 5p": 2, "S 3p": 1, "the rest": 5}, "states_at_the_fermi_level_per_eV_per_atom_of_its_element": {"La 5d": 0.71, "La 4f": 0.14, "Sb 5s": 0.003, "Sb 5p": 0.083, "Te 5s": 0.003, "Te 5p": 0.076, "S 3p": 0.034}}, "ground_state": {"method": "r²SCAN+rVV10", "program": "our DFT code", "energy_above_hull_meV_per_atom": 38, "magnetic_order": "none"}, "notes_on_the_results": {"notes": ["Part of La 5d lies far down, among the s bands, which pull its lower mark down to −8.1 eV, and can pull its centre too, which comes out at −2.95 eV, so neither is given as a value.", "Within 1.5 eV of the Fermi level the density of states, per eV and atom and averaged over about 0.1 eV, is highest (7.39) at the upper end of that range. Within 1.5 eV of the Fermi level it is lowest (0.003) at the lower end of that range."]}, "run_times": {"this_property": ["Our DFT code, r²SCAN+rVV10 single point with density of states (8 atoms, 200 k-points, 1,215-point k-mesh for the density of states): 45 s on 16 vCPUs (AMD EPYC)."]}}